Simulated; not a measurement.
{"material": "amorphous Hf₆₄Zr₃₆ oxide", "family": "amorphous high-κ oxides", "design": {"base": "Zr", "second": "Hf", "second_percent": 64, "third": null, "third_percent": 0, "fourth": null, "fourth_percent": 0, "nitrogen": 0}, "nominal_atomic_percent": {"Hf": 21.33, "O": 66.67, "Zr": 12.0}, "method": "One cell of this glass, which learned potentials quenched from the melt and DFT then relaxed. One cell's values scatter about the glass's. Springs kept the hot anions from pairing. So fast a quench leaves more disorder than a real glass has, and the composition may really crystallise or unmix. VASP then calculated the cells in r²SCAN+rVV10 at one k-point, without spin. A learned potential proposes how the ions follow a strain or a field, and directions in which it slides are pinned. That can leave one cell's modulus a fifth too high. The moduli are Voigt's averages, an upper bound. Neighbours are counted within 1.32 times the cation's usual distance to its three nearest anions, and their means are over the cations. The mean bond length averages each kind of bond's median. The formation energy is from the elements' crystals and molecules, with no correction. The electrons' responses are plain r²SCAN's. The spectrum is of independent electrons on a finer mesh, with the empty bands raised by HSE06's shift. Tauc's line is fitted where α is 30,000 to 200,000 per cm, and no gap is given where it ends well below the cells' lowest transitions. The index is at 633 nm, from ε∞ in a finite field, with that spectrum's dispersion.", "check_against_measurements": {"summary": "Against measurements on dense films and bulk glasses of oxides and oxynitrides, this method's mean error, and its root-mean-square error in a change, were: density 1% low and 5% (45 cases); Young's modulus 18% low and 21% (29 cases); index 1% high and 3% (34 cases); dielectric constant κ 3% low and 37% (76 cases); Tauc gap 13% low and 23% (31 cases, and 1 with no value). Over amorphous materials of all sorts, they were 1% high and 2% for 50 bond lengths, and 1% high and 13% for 53 coordination numbers. No formation energy or thermal conductivity was compared.", "properties": {"density": {"bar": "met", "least_change_taken_as_resolved": "12%"}, "Young's modulus": {"bar": "missed, with an error in a change of 21% (23% among films), against a bar of 11% and 64% for predicting no change", "least_change_taken_as_resolved": "26%"}, "refractive index": {"bar": "missed, with an error in a change of 4.1% among films, against a bar of 3.5% and 19% for predicting no change", "least_change_taken_as_resolved": "7%"}, "dielectric constant κ": {"bar": "missed, with an error in a change of 37% (45% among films), against a bar of 15% and 90% for predicting no change", "least_change_taken_as_resolved": "57%"}, "Tauc gap": {"bar": "missed, with an error in a change of 23%, against a bar of 9% and 39% for predicting no change", "least_change_taken_as_resolved": "26%"}, "mean bond length": {"bar": "missed, with an error in a change of 2.7% among films, against a bar of 2% and 22% for predicting no change", "least_change_taken_as_resolved": "4%"}, "mean coordination number": {"bar": "missed, with an error in a change of 13% (15% among films), against a bar of 10% and 69% for predicting no change", "least_change_taken_as_resolved": "17%"}}}, "known_limit": "In the comparison with measurements, five of nine films with much La or Zr had a calculated κ of 1.6 to 1.8 times the measured one, though two of LaLuO₃ had a third too little. So a rise in κ that comes from adding either may not be real.", "atoms_in_the_cell": {"Hf": 21, "O": 66, "Zr": 12}, "density_g_per_cm3": 7.753, "youngs_modulus_gpa": 116.251, "mean_coordination": 6.333, "mean_bond_length_angstrom": 2.112, "formation_energy_ev_per_atom": -3.656, "static_dielectric_constant": 22.071, "refractive_index": 2.1, "tauc_gap_ev": 5.163, "bulk_modulus_gpa": 116.242, "shear_modulus_gpa": 43.595, "electronic_dielectric_constant": 4.273, "hse06_gap_between_levels_at_gamma_ev": 4.892, "failures": [], "structure_from_the_learned_potential": {"cubic_cell_side_angstrom": 10.773, "positions_angstrom": {"Hf": [[1.404, 9.831, 2.294], [0.217, 5.963, 2.324], [9.653, 0.64, 7.653], [0.601, 0.181, 10.196], [7.209, 8.997, 6.733], [6.824, 0.401, 4.443], [2.925, 4.961, 0.538], [10.539, 8.332, 7.724], [6.296, 4.736, 9.284], [4.45, 2.346, 10.238], [3.246, 7.474, 3.156], [7.805, 8.121, 2.963], [3.101, 0.266, 8.205], [0.123, 5.86, 9.823], [5.022, 10.126, 2.126], [6.363, 2.181, 7.198], [2.473, 8.317, 10.209], [3.659, 0.862, 4.64], [1.883, 2.475, 2.517], [0.276, 8.085, 4.579], [3.184, 8.547, 6.224]], "O": [[9.723, 5.947, 0.73], [4.115, 7.193, 4.86], [9.273, 9.683, 6.719], [6.883, 6.598, 10.255], [9.302, 7.037, 8.904], [3.276, 2.96, 3.919], [4.783, 1.949, 5.882], [1.772, 3.68, 6.552], [7.406, 4.101, 7.649], [2.992, 6.486, 6.865], [3.054, 10.655, 6.254], [4.896, 4.393, 10.754], [10.096, 7.043, 6.238], [3.951, 5.895, 2.117], [10.483, 9.798, 3.417], [6.802, 0.197, 6.447], [6.58, 3.998, 2.737], [7.368, 6.888, 6.594], [7.114, 2.533, 5.204], [5.087, 0.668, 8.574], [8.825, 8.781, 1.354], [1.139, 8.747, 6.377], [0.507, 2.287, 3.891], [10.311, 4.597, 8.289], [6.108, 8.976, 0.355], [0.42, 0.795, 1.409], [2.525, 10.507, 10.118], [9.525, 7.163, 3.53], [8.011, 4.237, 10.486], [4.884, 10.108, 4.258], [10.093, 9.816, 9.148], [7.497, 9.096, 4.726], [2.307, 9.052, 4.239], [9.104, 4.574, 5.383], [1.618, 4.43, 9.72], [1.001, 0.697, 8.022], [9.726, 4.424, 2.959], [6.481, 2.075, 10.419], [8.807, 2.336, 1.551], [1.472, 6.465, 0.548], [2.807, 2.174, 8.971], [7.354, 9.223, 8.812], [7.103, 10.268, 2.523], [4.828, 0.498, 0.488], [3.119, 8.972, 8.314], [5.434, 8.111, 2.669], [7.235, 6.43, 2.035], [5.248, 8.504, 6.729], [5.224, 6.002, 8.3], [3.843, 6.875, 10.463], [3.302, 8.913, 1.57], [4.779, 4.744, 5.439], [1.141, 7.77, 2.629], [2.786, 0.558, 2.754], [8.682, 1.02, 3.893], [1.091, 7.425, 8.984], [10.002, 2.151, 6.478], [3.044, 2.855, 0.83], [5.176, 3.227, 8.458], [1.523, 4.431, 2.052], [8.342, 0.215, 0.106], [5.4, 1.425, 3.261], [7.904, 1.324, 8.437], [1.521, 6.193, 4.324], [0.807, 9.176, 0.455], [10.341, 1.946, 9.517]], "Zr": [[1.049, 3.04, 8.243], [9.108, 0.249, 2.067], [5.459, 3.299, 4.134], [6.428, 10.746, 9.991], [9.523, 2.813, 4.584], [8.179, 4.577, 1.751], [8.48, 2.288, 10.347], [5.385, 6.438, 6.482], [8.909, 5.467, 6.999], [8.174, 8.114, 10.303], [5.454, 6.988, 0.932], [2.7, 5.074, 5.563]]}}, "structure_relaxed_by_dft": {"cubic_cell_side_angstrom": 10.811, "positions_angstrom": {"Hf": [[1.413, 9.855, 2.301], [0.242, 5.992, 2.333], [9.689, 0.639, 7.688], [0.609, 0.181, 10.232], [7.219, 9.023, 6.751], [6.857, 0.395, 4.459], [2.93, 4.983, 0.557], [10.569, 8.355, 7.752], [6.305, 4.742, 9.309], [4.457, 2.352, 10.28], [3.324, 7.546, 3.165], [7.86, 8.15, 2.975], [3.099, 0.263, 8.234], [0.119, 5.888, 9.866], [5.062, 10.183, 2.121], [6.388, 2.176, 7.216], [2.47, 8.344, 10.238], [3.675, 0.853, 4.654], [1.899, 2.488, 2.528], [0.295, 8.093, 4.602], [3.201, 8.571, 6.252]], "O": [[9.767, 5.942, 0.741], [4.156, 7.23, 4.884], [9.292, 9.707, 6.767], [6.898, 6.623, 10.28], [9.341, 7.067, 8.946], [3.289, 2.952, 3.938], [4.813, 1.947, 5.889], [1.778, 3.708, 6.606], [7.419, 4.123, 7.67], [3.02, 6.502, 6.868], [3.086, 10.68, 6.276], [4.885, 4.403, 10.775], [10.11, 7.074, 6.26], [3.954, 5.947, 2.115], [10.519, 9.822, 3.408], [6.818, 0.191, 6.467], [6.643, 4.014, 2.786], [7.387, 6.919, 6.622], [7.137, 2.537, 5.229], [5.089, 0.672, 8.611], [8.842, 8.81, 1.341], [1.148, 8.75, 6.407], [0.495, 2.32, 3.885], [10.346, 4.621, 8.332], [6.136, 9.02, 0.351], [0.431, 0.787, 1.407], [2.534, 10.537, 10.146], [9.578, 7.204, 3.526], [8.011, 4.248, 10.526], [4.905, 10.143, 4.253], [10.155, 9.853, 9.168], [7.518, 9.126, 4.742], [2.32, 9.067, 4.268], [9.163, 4.573, 5.436], [1.607, 4.438, 9.788], [1.013, 0.707, 8.058], [9.756, 4.464, 2.97], [6.5, 2.081, 10.461], [8.867, 2.343, 1.541], [1.471, 6.487, 0.545], [2.814, 2.177, 9.023], [7.38, 9.267, 8.834], [7.139, 10.294, 2.541], [4.852, 0.51, 0.487], [3.119, 9.007, 8.34], [5.439, 8.152, 2.658], [7.262, 6.476, 2.035], [5.26, 8.521, 6.765], [5.234, 6.007, 8.327], [3.847, 6.911, 10.506], [3.319, 8.984, 1.576], [4.78, 4.761, 5.442], [1.183, 7.794, 2.636], [2.771, 0.564, 2.791], [8.707, 1.023, 3.889], [1.094, 7.45, 9.016], [10.017, 2.113, 6.468], [3.049, 2.868, 0.846], [5.21, 3.208, 8.496], [1.555, 4.459, 2.088], [8.364, 0.221, 0.103], [5.425, 1.421, 3.273], [7.925, 1.328, 8.472], [1.476, 6.224, 4.373], [0.822, 9.21, 0.452], [10.361, 1.936, 9.534]], "Zr": [[1.057, 3.062, 8.305], [9.144, 0.258, 2.069], [5.481, 3.302, 4.156], [6.455, 10.801, 10.007], [9.545, 2.825, 4.594], [8.215, 4.616, 1.752], [8.5, 2.301, 10.382], [5.397, 6.446, 6.504], [8.938, 5.495, 7.035], [8.19, 8.153, 10.329], [5.472, 7.035, 0.907], [2.689, 5.086, 5.573]]}}, "run_times": ["melt and quench on the learned potential PET-MAD-S 1.6, 6 runs (99 to 102 atoms): 6,183 to 7,429 s each on 4 vCPUs (AMD EPYC).", "r²SCAN+rVV10 relaxation in VASP, 6 runs (99 to 102 atoms): 287 to 1,202 s each on 16 vCPUs (AMD EPYC, Intel Xeon).", "r²SCAN response to a field in VASP, 4 runs (99 to 102 atoms): 1,475 to 4,545 s each on 16 vCPUs (AMD EPYC).", "r²SCAN+rVV10 force constants in VASP, 4 runs (99 to 102 atoms): 515 to 821 s each on 16 vCPUs (AMD EPYC, Intel Xeon).", "r²SCAN+rVV10 elastic constants in VASP, 6 runs (99 to 102 atoms): 889 to 1,185 s each on 16 vCPUs (AMD EPYC, Intel Xeon).", "HSE06 levels in VASP, 4 runs (99 to 102 atoms): 216 to 321 s each on 16 vCPUs (AMD EPYC).", "r²SCAN optical spectrum in VASP, 4 runs (99 to 102 atoms): 567 to 594 s each on 16 vCPUs (AMD EPYC, Intel Xeon)."]}